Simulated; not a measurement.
{"formula": "La2(HPO3)3", "space_group": "Pnma", "property": "band gap under pressure", "method": {"name": "r²SCAN, from cells of slightly less and more volume with the shape and atoms relaxed, at 0 K", "program": "dft", "known_error": "In our tests of r²SCAN on nine mostly stiff crystals without moments, the gap's dE/d ln V was on average 1.0 eV from the measured one and its dE/dP 7 meV per GPa, though a soft crystal's error per GPa can be many times that."}, "notes": ["The remaining notes are on the crystal's structure and ground state.", "The gap in r²SCAN is typically 20 to 30% too narrow, by our tests."], "structure": {"cell": {"a": 8.31, "b": 14.621, "c": 7.071}, "sites": [["La", "8d", 0.1999, 0.0731, 0.1513], ["H", "4c", 0.3787, 0.25, 0.5584], ["H", "8d", 0.1075, 0.1854, 0.732], ["P", "4c", 0.4662, 0.25, 0.3882], ["P", "8d", 0.0495, 0.1023, 0.6639], ["O", "4c", 0.1468, 0.25, 0.0709], ["O", "8d", 0.0667, 0.0316, 0.8266], ["O", "8d", 0.0733, 0.6606, 0.7872], ["O", "8d", 0.1253, 0.6128, 0.3888], ["O", "8d", 0.1622, 0.0716, 0.5042]], "relaxed_in": "r²SCAN", "starting_structure": "a measured one from the Crystallography Open Database"}, "values": {"gap_slope_with_pressure_meV_per_GPa": 66.4, "gap_slope_with_log_volume_eV": -4.36, "least_direct_gap_slope_with_log_volume_eV": -4.48, "hydrostatic_bulk_modulus_GPa": 65.7}, "ground_state": {"method": "r²SCAN", "program": "dft", "energy_above_hull_meV_per_atom": 38, "band_gap_eV": 5.36, "magnetic_order": "none"}, "notes_on_the_results": {"notes": ["With 2% less and more volume (steps of 0.02 in ln V), and the shape and atoms relaxed, the pressure changes by +1.39 and −1.23 GPa, which is a bulk modulus of 65.7 GPa. Each 1% of volume changes a by 0.25%, b by 0.50% and c by 0.25%.", "The r²SCAN gap changes by +87 meV when squeezed and by −87 meV when stretched, so dE/d ln V is −4.36 eV and dE/dP is 66.4 meV per GPa.", "The least direct gap changes by +89 meV when squeezed and by −90 meV when stretched, so its dE/d ln V is −4.48 eV and its dE/dP is 68.2 meV per GPa."]}, "run_times": {"this_property": ["r²SCAN relaxation in a fixed cell, 8 runs (68 atoms, 48 k-points): from 60 s (5 steps) to 3.2 min (4 steps) on 16 vCPUs (Intel Xeon), summing to 13 min.", "r²SCAN single point with band energies, 3 runs (68 atoms, bands at 36 k-points): from 44 s to 58 s (both of those: 12 k-points) on 16 vCPUs (Intel Xeon), summing to 2.6 min.", "Together these used 4.3 vCPU-hours."]}}